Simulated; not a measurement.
{"formula": "Na2UO2(P2O7)", "space_group": "Pna2_1", "property": "point defect", "of": {"defect": "Ca on Na's site", "site": ["Na", "4a", 0.1643, 0.265, 0.2672]}, "method": {"name": "r²SCAN supercell at one k-point, searched from several starting structures in PBEsol, corrected for its size, and set against HSE06's band edges", "program": "VASP 6.6.1, with our DFT code for the band edges and the permittivity, and pydefect 0.10.1 for the correction"}, "notes": ["Charges from +1 to −1 were calculated, in a supercell of 112 atoms whose images lie 10.7 Å apart. There, at one mean-value k-point, away from Γ, VASP relaxed twelve defect structures with PBEsol, and then, with r²SCAN, the best at each charge that the defect held. A relaxation stops, often at its first step in the second functional, once it is predicted to gain under 4 meV more in the first or 8 meV in the second, and that gain is counted. One that runs out of steps may have up to 50 meV left. The size correction (after Kumagai and Oba) uses a static permittivity of 6.5 to 11.9 by axis. Of two sites it is on the one that is lowest at a charge of +1, by 0.66 eV in PBEsol. Its other charges were started only there, and on another site its levels may differ.", "The band edges are HSE06's, by our DFT code, 4.3 eV apart. Aligned by the mean electrostatic potential, HSE06's valence-band top lies 0.75 eV below r²SCAN's, and its conduction-band bottom 0.94 eV above r²SCAN's, whose gap is 2.62 eV with the supercell's settings. These values leave out spin–orbit coupling, which narrows the ground state's gap by 0.26 eV. Unless it is said below, a deep level stays put while those edges move, so its depth changes by that edge's shift.", "Only the nearest neighbours are listed, so longer bonds may be left out.", "The remaining notes are on the crystal's structure and ground state.", "Where empty 5f levels set the gap, that in r²SCAN can be far narrower than a hybrid functional's, and we haven't tested it against measurement.", "With spin–orbit coupling a gap in r²SCAN is usually too narrow, so it needn't be nearer the real one than the gap without."], "caution": "Some of these results are doubtful; see the notes after them.", "values": {"stable_charges": null, "transition_levels": null, "formation_energy_with_fermi_level_at_valence_band_top_eV": null, "formation_energy_with_fermi_level_in_mid_gap_eV": null}, "structure": {"cell": {"a": 13.317, "b": 8.089, "c": 6.976}, "sites": [["Na", "4a", 0.0327, 0.017, 0], ["Na", "4a", 0.1643, 0.265, 0.2672], ["U", "4a", 0.2001, 0.7507, 0.2601], ["P", "4a", 0.0767, 0.3421, 0.7604], ["P", "4a", 0.0972, 0.7113, 0.7601], ["O", "4a", 0.0109, 0.8308, 0.7567], ["O", "4a", 0.0214, 0.7533, 0.2515], ["O", "4a", 0.0437, 0.5314, 0.7764], ["O", "4a", 0.14, 0.2915, 0.9337], ["O", "4a", 0.1447, 0.3164, 0.5882], ["O", "4a", 0.1762, 0.9697, 0.264], ["O", "4a", 0.1613, 0.7121, 0.5798], ["O", "4a", 0.1639, 0.7334, 0.9357], ["O", "4a", 0.2247, 0.5343, 0.2505]], "relaxed_in": "r²SCAN", "starting_structure": "a measured one from the Crystallography Open Database"}, "ground_state": {"method": "r²SCAN", "program": "our DFT code", "energy_above_hull_meV_per_atom": 0, "magnetic_order": "none"}, "notes_on_the_results": {"notes": ["The defect's levels aren't settled, since at a charge of −1 a run didn't finish or didn't settle.", "The study goes on without counting those runs of the defect, so none of the numbers below is settled. That leaves no calculated state at a charge of −1, though one there may be stable. It may lie far lower, so any formation energy below may be far too high, and any charge beyond those that were calculated is a guess. As the Fermi level rises through the gap, the defect's charge goes from +1 to 0. (+1/0) lies 3.10 eV above the valence-band top and 1.21 eV below the conduction-band bottom. A missing state could only deepen the donor level.", "At a charge of +1, it has 7 O at 2.32 to 2.57 Å, where Na had 7 O at 2.29 to 2.70 Å, and one Na atom has moved 0.8 Å away from the defect's site. At a charge of 0, with one unpaired electron and 72% of the atoms' spin on four U, it has 7 O at 2.32 to 2.57 Å, where Na had 7 O at 2.29 to 2.70 Å, and one Na atom has moved 0.8 Å away from the defect's site.", "Formation energy, not settled: −0.72 eV with the Fermi level in mid-gap (−2.88 eV at the valence-band top and 0.23 eV at the conduction-band bottom), under the conditions of growth that favour the defect most, with chemical potentials, counted from the elements at 0 K, of −6.08 eV for Ca and −2.75 eV for Na, in equilibrium with solid NaCaPO₄ from the Materials Project, solid CaU(PO₄)₂ from the Materials Project, solid U₁₃O₃₄ from the Materials Project and solid Ca₂P₂O₇. Where the energy is below zero, the defect would form until it had moved the Fermi level.", "At a charge of 0 the defect can capture a hole from the valence-band top, which frees 3.10 eV. Its luminescence isn't settled, since its levels aren't, so these numbers are only for information. The atoms then move, by 1.0 amu^½ Å in mass-weighted distance, and give 0.35 eV to phonons, so the emission peaks at 2.75 eV. Of that relaxation, 0.29 eV is the correction for the cell's size, mostly for the ions' polarisation beyond it. The motion and its forces are only those within the cell. They relax too little within the cell for the phonons' energy to be told from noise, but by a classical estimate the band is 0.32 eV wide at half its height at 300 K. As it came, that energy is 102 meV, for a Huang–Rhys factor of 3.4, which is only for information. The two states' parabolas cross 5.4 eV up, which is the classical barrier to capture without light. Any error in HSE06's gap passes into these energies.", "At a charge of −1 at least one starting structure didn't settle, or rearranged the whole cell, and is left out. Much of the conduction-band bottom lies on U, whose 5f levels r²SCAN misplaces, so the defect's levels are less sure than usual.", "The remaining notes are on the crystal's structure and ground state.", "The ground state's band edges weren't searched for again with spin–orbit coupling, so its gap with that may be too wide."], "on_the_method": {"known_error": "Twenty donors' levels were 0.15 eV from measured ones on average, but the seven deeper than 0.1 eV were 0.4 off and the worst 1.4; formation energies were 0.5 eV off for Schottky and Frenkel pairs, nearly all in halides, and a like calculation of neutral oxygen vacancies was 0.8 eV off."}}, "run_times": {"this_property": ["Our DFT code, r²SCAN single point (56 atoms, 18 k-points): 14 s on 16 vCPUs (AMD EPYC).", "Our DFT code, HSE06 single point (56 atoms, 18 k-points): 4.5 min on 32 vCPUs (AMD EPYC).", "Our DFT code, r²SCAN single point with band energies (56 atoms, 32 k-points, bands at 4 k-points): 23 s on 16 vCPUs (AMD EPYC).", "Our DFT code, r²SCAN DFPT Γ-point phonons, permittivity and Born charges with their ground state (56 atoms, 24 k-points, 96-point k-mesh for the field's response in a reduced basis): 2.3 h on 16 vCPUs (AMD EPYC).", "pydefect, finite-size charge corrections, 7 runs: 2 to 3 s each on 4 vCPUs, summing to 19 s.", "Its runs, timed or not, include those on the perfect crystal, and any on an element, but not those behind its hull of competing phases."]}}